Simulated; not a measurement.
{"formula": "RhGa2Al6", "space_group": "P-62m", "property": "relaxed structure and formation energy", "method": {"name": "r²SCAN", "program": "dft", "known_error": "On alloys and other crystals with few anions or none in our tests, it missed measured formation enthalpies by 0.05 eV per atom and volumes by 1.5% on average. Its competing phases and elements may have used any of our builds. Put on one zero, their energies agreed within 0.13 meV per atom in nine of ten, but about one magnetic run in fifty ended in another state."}, "notes": ["A learned potential took the relaxation's first steps, and DFT finished it. No distortion of lower symmetry was looked for, except any that an order of spins or orbitals brings, so the crystal may be unstable against one.", "The hull is built from a list of measured and predicted phases of these elements, in the same method. Most of those were relaxed by a learned potential and then loosely by DFT, which in a few left the potential's cell as it was.", "In our tests the cohesive energies of 22 transition metals missed by 0.4 eV per atom on average, and a compound carries its elements' errors in proportion.", "The states at the Fermi level are averaged over about 0.1 eV.", "A label such as Al1 counts that element's sites, in the structure's order.", "The formation energy is relative to fcc Rh, α-Ga and fcc Al.", "Our list of phases has no other structure of this formula, so none was compared."], "values": {"formation_energy_eV_per_atom": -0.262, "energy_above_hull_meV_per_atom": 54, "cohesive_energy_eV_per_atom": 3.89, "band_gap_eV": 0.0, "states_at_fermi_level_per_eV_per_atom": 0.23, "unenhanced_sommerfeld_coefficient_mJ_per_K2_per_mol_of_atoms": 0.54, "density_g_per_cm3": 4.6, "volume_Å3_per_atom": 16.23, "magnetic_order": "none", "dimensions_of_bonding": 3, "is_polar": false, "nearest_neighbours_Å": {"Rh–Al": 2.52, "Ga–Al": 2.59}, "neighbours": {"Rh": "9 Al (6 at 2.52 and 3 at 2.58 Å) [tricapped trigonal prism]", "Ga": "9 Al (3 at 2.59 and 6 at 2.81 Å)", "Al1": "1 Rh at 2.58 Å, 4 Ga at 2.81 Å and 6 Al (4 at 2.89 and 2 at 3.09 Å)", "Al2": "2 Rh at 2.52 Å, 2 Ga at 2.59 Å and 8 Al (4 at 2.89, 2 at 3.09 and 2 at 3.12 Å)"}, "shortest_distances_of_other_pairs_Å": {"Rh–Rh": 3.53, "Ga–Ga": 3.53}, "lowest_mixture_of_other_formulas": [{"formula": "Rh2Al9", "space_group": "P2_1/c", "share_of_atoms": 0.611, "formation_energy_eV_per_atom": -0.517, "structure_is_from": "the Materials Project"}, {"formula": "Ga", "share_of_atoms": 0.222}, {"formula": "Al", "share_of_atoms": 0.167}], "energy_above_that_mixture_meV_per_atom": 54}, "structure": {"cell": {"a": 6.909, "c": 3.533}, "sites": [["Rh", "1a", 0, 0, 0], ["Ga", "2d", "1/3", "2/3", 0.5], ["Al", "3f", 0.3729, 0, 0], ["Al", "3g", 0.7396, 0, 0.5]], "relaxed_in": "r²SCAN", "before_relaxation": {"source": "a calculated one from the Alexandria database", "space_group": "P-62m", "cell": {"a": 6.985, "c": 3.539}, "sites": [["Rh", "1a", 0, 0, 0], ["Ga", "2d", "1/3", "2/3", 0.5], ["Al", "3f", 0.3743, 0, 0], ["Al", "3g", 0.7376, 0, 0.5]]}}, "notes_on_the_results": {"notes": ["No moments survive from a start with parallel spins."]}, "run_times": {"relaxation_and_ground_state": ["The learned potential PET-MAD, first guess at the structure, which DFT may not use (9 atoms): 12 s on 4 vCPUs (Intel Xeon).", "r²SCAN single point, 4 runs (9 atoms): from 7 s (250 k-points, light settings) to 13 s (112 k-points, spin-polarised) on 4 vCPUs (AMD EPYC), summing to 41 s.", "r²SCAN relaxation (9 atoms, 360 k-points, 6 steps): 16 s on 4 vCPUs (AMD EPYC).", "r²SCAN single point with band energies (9 atoms, 396 k-points, bands at 158 k-points): 7 s on 16 vCPUs (AMD EPYC).", "Together these used 6.5 vCPU-minutes."]}}